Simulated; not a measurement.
{"step": "CHOH* → CH* + OH*", "face": "HfN(100)", "about": "Part of a network of reactions for the thermal atomic layer deposition of HfN on itself. The slab was cut from the crystal at rev-vdW-DF2's lattice (a = 4.529 Å), and is 6.9 Å thick, with its lowest 50% of atoms held and Hf and N outermost. In rev-vdW-DF2 it had the lowest surface energy of 6 endings with the film's own formula, of 6 low-index faces that aren't polar, each in its smallest cell. In rev-vdW-DF2's tests of this slab with Cl, CO and an adatom, a finer k-mesh than the energies' moved an energy of adsorption by up to 0.02 eV (1.1%), a wider cell (where the site was the same) by 0.01 eV (0.6%), and more held layers by 0.07 eV (3.0%), where the percentages are of those energies' mean size. Its low work function can bring the program's warning of density in the vacuum, but 7.5 Å more vacuum moved the energies of NH₃, NH₂ and Br by at most 0.001 eV (0.1% of their binding). Vibrations are taken on a rigid slab, so by the reduced mass the stretch of a bond to one of its N, other than H's, can be a quarter or more too low.", "method": "Plane-wave PAW DFT in our DFT code. rev-vdW-DF2 made the structures and vibrations, from starts that learned potentials proposed, and r²SCAN+rVV10, optB88-vdW and RPBE are single points on those structures. optB88-vdW is close kin to rev-vdW-DF2, so their agreement shows little, and RPBE has no dispersion, so it binds large fragments too weakly. A star marks what is adsorbed. Each fragment is alone in its cell on a clean face, where a film that grows is crowded and rough. Energies are electronic, with no zero-point energy unless they say so. The slab is Hf40N40, with its lowest 40 atoms held, in a cell of 1.03 nm² by 22.5 Å, with a dipole correction. Its k-mesh is 2×2 shifted for structures and 3×3 for energies, which are extrapolated from a Gaussian smearing of 0.2 eV. Each energy had a search for lower electronic states. rev-vdW-DF2's also tested for a magnet, and the other methods have spin only where it found one. Wavenumbers are with the slab held still, so by the reduced mass the stretch of a bond to one of its atoms is too low, by up to about half where that atom is much the lighter. Reactants and products are each at their lowest found, and apart, from runs that aren't among those timed here. Atoms count as bonded within 1.22 times the sum of their covalent radii plus 0.1 Å, and hollows of different stacking aren't told apart.", "search": "The learned potential PET-MAD began 18 scans and 40 guesses with the bonds half made, and refined the lowest, which it also tried at 24 other places. Another learned potential climbed from 32 copies of the lowest tops. DFT tried 2 of the lowest paths, and a lower one may exist. Moves between sites and conformers are taken to be faster than the step. One calculator jumped between all these structures, which is the likely cause of any warning on its trajectory's energy.", "known_errors": ["Against 15 barriers of small molecules on Ru, Rh, Ir and NiAl, derived from measurements (three are those of functionals that match molecular beams, one of them RPBE), the mean absolute error was 0.41 eV (46% of the mean size) in rev-vdW-DF2, 0.50 (55%) in r²SCAN+rVV10, 0.35 (39%) in optB88-vdW and 0.16 (18%) in RPBE. On average rev-vdW-DF2 put the 7 from the gas 0.56 eV (77%) too low, the 5 splittings on the surface 0.29 eV (31%) too low and the 3 recombinations 0.28 eV (22%) too high. In rev-vdW-DF2, 29 differences between them of over 0.2 eV (0.87 on average) were 58% off, and 86% had the right sign. So rev-vdW-DF2 missed our pass mark (0.2 eV and 25%, with differences under 50% off and 85% right in sign). RPBE met it. Trends between faces are barely tested. No measured case had a halogen, a precursor or a large ligand, or was on Mo or a silicide.", "A random 162 steps were searched again on PET-MAD alone, about three times as hard and from another seed. In rev-vdW-DF2 its top was over 0.1 eV lower (about 14% of a typical barrier) in 24, and that much higher in 11. Only 10 of the lower ones were converged saddles that lead to the products, and those were at most 0.5 eV lower.", "As a test of the program alone, VASP made r²SCAN+rVV10 single points on the same structures for 1099 steps of smaller fragments without spin. Its barriers differed from our DFT code's by a mean 0.004 eV (0.6% of their mean size), and by at most 0.03."], "outcome": "The top is a saddle that was converged on DFT's forces, with a negative curvature along its mode. DFT relaxations from its two sides gave the structures before and after it. Those could stop at 0.05 eV/Å, so either may be a shelf and no true minimum.", "top_above_the_reactants_eV": {"rev-vdW-DF2": 0.31, "r²SCAN+rVV10": 0.39, "optB88-vdW": 0.43, "RPBE": 0.48, "range": "0.17 eV, 42% of their mean size (0.12 eV without RPBE)"}, "reaction_energy_eV": {"rev-vdW-DF2": -1.52, "r²SCAN+rVV10": -1.74, "optB88-vdW": -1.5, "RPBE": -1.49, "range": "0.25 eV, 16% of their mean size (0.24 eV without RPBE)", "signs": "agree"}, "rates": {"about": "By transition-state theory, at kT/h over the highest in free energy of the top and the two sides, with no tunnelling, diffusion or count of equivalent paths. Where two fragments meet, a constant is per site, and is to be multiplied by both coverages. The adsorbate's atoms vibrate harmonically on a rigid slab, with imaginary modes and those under 50 cm⁻¹ raised to that, which understates the entropy of what is loosely bound.", "°C": [200, 300, 400], "forward": {"rev-vdW-DF2_zero_point_change_to_the_top_eV": 0.01, "rev-vdW-DF2_prefactor_over_the_top_at_300_°C_per_s": "1.5e+12", "log10_rate_constant_per_s": {"rev-vdW-DF2": [8.8, 9.4, 9.8], "r²SCAN+rVV10": [7.9, 8.6, 9.1], "optB88-vdW": [7.5, 8.3, 8.9], "RPBE": [7.0, 7.9, 8.5], "range": [1.8, 1.5, 1.3], "range_without_RPBE": [1.3, 1.1, 0.9]}}, "backward": {"rev-vdW-DF2_zero_point_change_to_the_top_eV": 0.07, "rev-vdW-DF2_prefactor_over_the_top_at_300_°C_per_s": "5.1e+11", "log10_rate_constant_per_s": {"rev-vdW-DF2": [-8.5, -5.0, -2.6], "r²SCAN+rVV10": [-11.7, -7.7, -4.9], "optB88-vdW": [-9.5, -5.9, -3.3], "RPBE": [-10.0, -6.2, -3.6], "range": [3.2, 2.7, 2.3], "range_without_RPBE": [3.2, 2.7, 2.3]}}}, "in_rev-vdW-DF2": {"apart": {"CHOH*": "C to 1 Hf; O to 1 Hf", "CH*": "C to 2 Hf and 1 N", "OH*": "O to 1 Hf"}, "along_the_path": {"before": {"eV_against_the_top_on_the_structures_mesh": -0.09, "parting_C1–O3_Å": 1.54, "bonded": "C to 2 Hf and 1 N; O to 1 Hf"}, "top": {"eV_against_the_top_on_the_structures_mesh": 0.0, "parting_C1–O3_Å": 1.8, "bonded": "C to 2 Hf and 1 N; O to 1 Hf"}, "after": {"eV_against_the_top_on_the_structures_mesh": -1.78, "parting_C1–O3_Å": 3.16, "bonded": "C to 3 Hf and 1 N; O to 1 Hf"}}, "at_the_top": {"bonds_to_the_slab_Å": {"C1–N(s)": [1.43], "C1–Hf(s)": [2.25, 2.79], "O3–Hf(s)": [2.19]}, "own_bonds_Å": {"C1–H2": 1.11, "O3–H4": 0.97}, "bader_charge_e": -0.46, "bader_charges_e": {"C1": 0.08, "H2": -0.0, "O3": -1.07, "H4": 0.54}, "work_function_eV": {"clean": 2.87, "with_it": 2.93}, "d_band_centre_of_the_bonded_atoms_when_clean_eV": 1.44, "largest_move_of_a_slab_atom_Å": 0.15, "wavenumbers_cm-1": "346i 157 259 403 447 570 699 833 977 1125 2869 3634", "structure_Å": "C1 0.00 0.00 1.34; H2 0.28 -0.70 2.15; O3 -1.65 0.31 2.01; H4 -1.52 1.15 2.48; Hf(s) 0.83 1.56 -0.06; Hf(s) -2.37 0.52 -0.04; N(s) -0.25 -0.62 0.07"}}, "run_times": ["a search for a fragment's poses with the learned potential PET-MAD (84 atoms): 136 s on 16 vCPUs (Intel Xeon).", "a search for a step's saddles with the learned potential PET-MAD (84 atoms): 638 s on 16 vCPUs (Intel Xeon).", "rev-vdW-DF2 search for a saddle and its ends in our DFT code, with the learned potential PET-MAD choosing the steps (84 atoms): 592 s on 16 vCPUs (AMD EPYC).", "rev-vdW-DF2 relaxation of a slab in our DFT code (80 atoms): 41 s on 16 vCPUs (AMD EPYC).", "rev-vdW-DF2 single point on a slab in our DFT code, with a search for lower electronic states, 3 runs (80 to 84 atoms): 29 to 457 s each on 16 vCPUs (AMD EPYC).", "r²SCAN+rVV10 single point on a slab in our DFT code, with a search for lower electronic states, 2 runs (80 to 84 atoms): 253 to 399 s each on 16 vCPUs (AMD EPYC, Intel Xeon).", "optB88-vdW single point on a slab in our DFT code, with a search for lower electronic states, 2 runs (80 to 84 atoms): 61 to 164 s each on 16 vCPUs (AMD EPYC, Intel Xeon).", "RPBE single point on a slab in our DFT code, with a search for lower electronic states, 2 runs (80 to 84 atoms): 51 s each on 16 vCPUs (AMD EPYC).", "searches for saddles and their ends with a learned potential, and not DFT (84 atoms): 9 s on one shared H100.", "rev-vdW-DF2 force constants of an adsorbate by finite differences in our DFT code (84 atoms): 1,455 s on 16 vCPUs (Intel Xeon)."]}